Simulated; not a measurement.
{"formula": "PdSO4", "space_group": "C2/c", "property": "point defect", "of": {"defect": "Ce on Pd's site"}, "method": {"name": "r²SCAN supercell at one k-point, searched from several starting structures in PBEsol, corrected for its size, and set against HSE06's band edges", "program": "VASP 6.6.1, with our DFT code for the band edges and the permittivity, and pydefect 0.10.1 for the correction", "known_error": "Levels of a 4f shell weren't checked against measurement, but in r²SCAN Eu's lay 1.1 and 2.9 eV nearer the valence band, in two crystals, than an empirical model of spectra puts them; formation energies were 0.5 eV off for Schottky and Frenkel pairs, nearly all in halides, and a like calculation of neutral oxygen vacancies was 0.8 eV off."}, "notes": ["Charges from +2 to −2 were calculated, in a supercell of 48 atoms whose images lie 9.6 Å apart. There, at one mean-value k-point, away from Γ, VASP relaxed 18 defect structures with PBEsol, and then, with r²SCAN, the best at each charge that the defect held. A relaxation stops, often at its first step in the second functional, once it is predicted to gain under 4 meV more in the first or 8 meV in the second, and that gain is counted. One that runs out of steps may have up to 50 meV left. The size correction (after Kumagai and Oba) uses a static permittivity of 5.1 to 6.4 by axis.", "Each charge's spin was chosen at a k-point that splits degenerate levels, and in PBEsol unless another came close there, so a higher one may be the true one. Only the nearest neighbours are listed, so longer bonds may be left out.", "The remaining notes are on the crystal's structure and ground state.", "In our tests on compounds of Rh, Ir, Pd, Pt or Au with oxygen or a halogen, the gap in r²SCAN was typically 30 to 50% narrower than HSE06's, which may itself be too wide."], "caution": "Some of these results are doubtful; see the notes after them.", "values": {"stable_charges": null, "transition_levels": null, "formation_energy_with_fermi_level_at_valence_band_top_eV": null, "formation_energy_with_fermi_level_in_mid_gap_eV": null}, "structure": {"cell": {"a": 7.471, "b": 6.02, "c": 7.691, "beta": 99.67}, "sites": [["Pd", "4c", 0.25, 0.25, 0], ["S", "4e", 0, 0.0779, 0.25], ["O", "8f", 0.0135, 0.2173, 0.0932], ["O", "8f", 0.1682, 0.0577, 0.7856]], "relaxed_in": "r²SCAN", "starting_structure": "a calculated one from the Materials Project"}, "ground_state": {"method": "r²SCAN", "program": "our DFT code", "energy_above_hull_meV_per_atom": 9, "magnetic_order": "none"}, "notes_on_the_results": {"notes": ["The band edges are HSE06's, by our DFT code, 3.2 eV apart. Aligned by the mean electrostatic potential, HSE06's valence-band top lies 1.03 eV below r²SCAN's, and its conduction-band bottom 0.70 eV above r²SCAN's, whose gap is 1.43 eV with the supercell's settings. Unless it is said below, a deep level stays put while those edges move, so its depth changes by that edge's shift.", "The defect's levels aren't settled, since at a charge of +2, 0 and −2 a run didn't finish or didn't settle.", "The study goes on without counting those runs of the defect, so none of the numbers below is settled. That leaves no calculated state at a charge of −2, though one there may be stable. It may lie far lower, so any formation energy below may be far too high, and any charge beyond those that were calculated is a guess. As the Fermi level rises through the gap, the defect's charge goes from +2 to +1, then 0. (+2/+1) lies 0.21 eV above the valence-band top and 2.94 eV below the conduction-band bottom. (+1/0) isn't settled: at a charge of 0, a state that holds its electron may be missing. It isn't known whether the defect can turn negative.", "At a charge of +2, it has 6 O at 2.24 to 2.49 Å, where Pd had 4 O at 2.02 Å, and lies 1.2 Å off the site. At a charge of +1, with one unpaired electron and 97% of the atoms' spin on one Ce, it has 6 O at 2.30 to 2.54 Å, where Pd had 4 O at 2.02 Å, and lies 1.2 Å off the site.", "Formation energy, not settled: 1.61 eV with the Fermi level in mid-gap (−0.17 eV at the valence-band top and 2.94 eV or less at the conduction-band bottom), under the conditions of growth that favour the defect most, with chemical potentials, counted from the elements at 0 K, of −10.10 eV for Ce and 0.00 eV for Pd, in equilibrium with elemental Pd and solid Ce(SO₄)₂ from the Materials Project. Where the energy is below zero, the defect would form until it had moved the Fermi level.", "At a charge of +2 the defect can capture an electron from the conduction-band bottom, which frees 2.94 eV. Its luminescence isn't settled, since its levels aren't, so these numbers are only for information. The atoms then move, by 1.6 amu^½ Å in mass-weighted distance, and give 0.35 eV to phonons, so the emission peaks at 2.59 eV. Of that relaxation, 0.12 eV is the correction for the cell's size, mostly for the ions' polarisation beyond it. The motion and its forces are only those within the cell. By the forces that set off that motion, the phonons' mean energy is 75 meV, and so the Huang–Rhys factor is 4.7. That makes the band 0.38 eV wide at half its height in the cold, and 0.40 eV at 300 K. The two states' parabolas cross 4.8 eV up, which is the classical barrier to capture without light. Any error in HSE06's gap passes into these energies.", "At a charge of +2, 0 and −2 at least one starting structure didn't settle, or rearranged the whole cell, and is left out. Where Ce has a partly filled d or f shell, its levels are less sure, since r²SCAN misplaces such a shell. At a charge of 0 a state with two unpaired electrons lay lowest in PBEsol, but had some of its charge in a band. So the one that was kept, with no unpaired electrons, may be an excited state, and that charge more stable than it seems. Spin–orbit coupling is left out, though it is strong in the f shell of Ce. That near the valence-band top, and at so high a charge, (+2/+1) may not lie in the gap at all, given the error of the correction for the cell's size.", "These further numbers aren't settled. By r²SCAN's own states, at +2, +1 and 0, (+1/0) lies 1.13 eV inside the conduction band. A carrier in a wide orbital is counted from its band edge there, and moves with it from r²SCAN to HSE06. The energy of so spread an electron depends on the cell. At its one k-point, the perfect crystal's lowest empty level lies 0.07 eV above the conduction-band bottom.", "The remaining notes are on the crystal's structure and ground state.", "The crystal lies 9 meV per atom above another structure of this formula, one from OQMD in space group P4_2/m."]}, "run_times": {"this_property": ["Our DFT code, r²SCAN single point (12 atoms, 63 k-points): 6 s on 4 vCPUs (Intel Xeon Platinum 8488C).", "Our DFT code, HSE06 single point (12 atoms, 108 k-points): 41 s on 16 vCPUs (Intel Xeon).", "Our DFT code, r²SCAN single point with band energies (12 atoms, 108 k-points, bands at 4 k-points): 6 s on 4 vCPUs (AMD EPYC 9R45).", "Our DFT code, r²SCAN DFPT Γ-point phonons, permittivity and Born charges with their ground state (12 atoms, 147 k-points, further k-points of its own for the field's response): 6.8 min on 4 vCPUs (AMD EPYC 7R43).", "pydefect, finite-size charge corrections, 14 runs: 1 to 3 s each on 4 vCPUs (AMD EPYC), summing to 30 s.", "Its runs, timed or not, include those on the perfect crystal, and any on an element, but not those behind its hull of competing phases."]}}